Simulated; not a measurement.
{"formula": "Cs2CuAuBr2Cl4", "space_group": "I4/mmm", "property": "band gap", "method": {"name": "HSE06, without phonons or spin–orbit coupling, but for the values that name the coupling", "program": "dft", "known_error": "In our one test on a compound with trivalent Cu, Ag or Au, the mixed-valent AgO, HSE06's gap was a few tenths of an eV narrower than the measured one, though it often overstates other metals' gaps between d levels."}, "notes": ["If this gap lies between the filled and the empty d levels of Au and Cu, HSE06 may overstate it, since in pyrite it sets such levels over 1 eV farther apart than GW does (Zhang and Jiang, 2021, Front. Chem. 9, 747972).", "HSE06's band edges were sought on its k-mesh, at points where the ground state's bands lie at or near their edges, and where its own levels pointed to a narrower gap. So a place that symmetry doesn't fix is usually taken from those bands, and is only rough.", "The change that spin–orbit coupling makes to the gap is from HSE06 made self-consistent with it.", "Coordinates of k are in the reciprocal axes of the conventional cell.", "The remaining notes are on the crystal's structure and ground state.", "r²SCAN binds monovalent Cu in halides too weakly against divalent Cu and the metal, by 0.3 to 0.5 eV for each Cu atom in our tests against measurement. So it makes the real CuCl, CuBr and CuI unstable, and halides with less Cu too stable."], "structure": {"cell": {"a": 7.201, "c": 11.006}, "sites": [["Cs", "4d", 0, 0.5, 0.25], ["Cu", "2a", 0, 0, 0], ["Au", "2b", 0, 0, 0.5], ["Br", "4e", 0, 0, 0.2089], ["Cl", "8h", 0.2677, 0.2677, 0]], "relaxed_in": "r²SCAN+rVV10", "starting_structure": "a calculated one from the Open Quantum Materials Database"}, "values": {"band_gap_eV": 0.87, "gap_type": "indirect", "valence_top_at": "near k = (0.33, 0, 0)", "conduction_bottom_at": "near k = (0.5, 0, 0)", "least_direct_gap_eV": 0.93, "least_direct_gap_at": "near k = (0.44, 0, 0)", "band_gap_with_spin_orbit_eV": 0.92, "least_direct_gap_with_spin_orbit_eV": 0.98}, "ground_state": {"method": "r²SCAN+rVV10", "program": "dft", "energy_above_hull_meV_per_atom": 30, "band_gap_eV": 0.39, "band_gap_with_spin_orbit_eV": 0.41, "magnetic_order": "none"}, "notes_on_the_results": {"notes": ["At their nearest, the two edges' k-points lie 0.15 Å⁻¹ apart.", "The coupling changes the ground state's gap by at most a third, and on average narrows its direct gaps by under a third of the least one, so the bands are taken not to be inverted by it.", "In hindsight, the test on AgO probably shows no error of HSE06's."]}, "run_times": {"this_property": ["HSE06 single point with band energies, 2 runs (10 atoms): 24 s (32 k-points, bands at 3 k-points) and 41 s (75 k-points, bands at 4 k-points) on 16 vCPUs (Intel Xeon).", "HSE06 single point, 2 runs (10 atoms): 14 s (32 k-points) and 25 s (75 k-points) on 16 vCPUs (Intel Xeon).", "HSE06+SOC single point with band energies (10 atoms, 32 k-points, bands at 2 k-points): 2.8 min on 16 vCPUs (Intel Xeon).", "Together these used 72 vCPU-minutes."]}}